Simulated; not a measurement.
{"material": "amorphous SiO₂/largely crystalline HfO₂ with an oxide layer of 50% Ba and 50% Rb", "family": "dipole layers between amorphous silica and largely crystalline hafnia", "design": {"dopant": "Ba", "codopant": "Rb", "share": 50}, "added_cations_1e14_per_cm2": {"Ba": 3.63, "Rb": 3.63}, "method": "Learned potentials made this structure. NEP89 quenched the two films, and PET-MAD relaxed them, and then, with every mass set to 25 u, melted the middle of the stack at 5000 K, held it at 3200 K for 4.5 ps, cooled it to 1400 K in 9 ps and then to 100 K, and relaxed it. r²SCAN at 500 eV (PAW, Γ point, dipole correction) then relaxed it for up to 12 steps, towards 0.12 eV/Å. Atoms tagged 0 stayed where the potentials put them, and those tagged 2 moved as one body. The undoped stacks' and crystalline oxides' values were calculated beforehand in the DFT code, with the same PAW files. A threshold shift is the vacuum step of a blank, which is the same stack with a layer of HfO₂, less this stack's.", "check_against_measurements": "This method missed its check: for six elements, differences between mean shifts were 0.32 V off, where 0.25 was allowed and predicting no change gives 0.44. That supports a large change's direction, and not its size. The other quantities are unchecked. No measured shift was compared for Ba. No measured shift was compared for Rb.", "limits": "There is no silicon channel, gate metal or fixed charge, and the layer was put at the interface by hand. The potentials have no explicit long-range electrostatics. PET-MAD's energies favour large dipoles more than r²SCAN's do, so it probably exaggerates differences between layers. The slab's free faces can set its gap. The melt's height is fixed by an assumed volume for each oxide, which the added thickness mostly repeats.", "note": "This is one small glass. Its step scatters from glass to glass by 0.6 to 1.2 V, depending on the layer, so only the mean of many is a prediction. A state's shares are as the DFT code divides it among the atoms, and another division would give other shares.", "zero_of_the_shifts": "The blank only adds HfO₂ to HfO₂, which should shift nothing, yet its vacuum step lies 0.26 ± 0.05 V from that of the stack with no layer, for an unknown cause. So the zero of these shifts is unsure by about that much, and those from the blank were mostly more negative than the measured ones.", "threshold_shift_of_all_cells_V": {"mean": -1.64, "standard_error": 0.106, "cells": 126, "mean_from_the_stack_with_no_layer": -1.378}, "r2SCAN": {"vacuum_step_hafnia_less_silica_eV": -1.459, "slab_gap_eV": 3.111, "highest_filled_state_shares": {"O": 0.91, "Si": 0.06, "Hf": 0.0, "Rb": 0.03, "Ba": 0.0}, "lowest_empty_state_shares": {"O": 0.4, "Si": 0.0, "Hf": 0.6, "Rb": 0.0, "Ba": 0.0}, "threshold_shift_V": -0.061, "largest_force_left_eV_per_angstrom": 0.076, "dopants": {"Ba": {"effective_coordination_number": 5.15, "oxygen_bond_angstrom": 2.659, "share_of_its_oxygens_on_Si": 0.53, "share_of_its_oxygens_on_Hf": 0.58}, "Rb": {"effective_coordination_number": 5.77, "oxygen_bond_angstrom": 2.882, "share_of_its_oxygens_on_Si": 0.76, "share_of_its_oxygens_on_Hf": 0.38}}, "Si_O_Si_bridges": 43, "oxygens_on_one_Si": 10, "O_O_bonds": 0}, "structure_from_the_learned_potentials": {"cell_angstrom": [10.5, 10.5, 30.0], "elements": "O Si O Si O O O Si O O Si Si O O Si Si O Si O Si O O O O O O Si O O Si Si O Si O O O O O O O O O Si O Si Si Si Si O O O O O O O O Si Si O O O O Si Si O O Si O O O O Si O O Hf O Hf O O O O O O O Hf Hf O Hf O O O O O O O O O O O Hf O Hf O O O Hf Hf O Hf O Hf O O O O Hf O O O O O Hf Hf Hf O Hf O Hf O O O O O Hf Hf O Hf Hf Hf O Hf O Hf O Rb Rb Ba O Ba O O Rb Rb Ba O O O Ba", "tags": "10011010111001110001011000111001110010000001100101111000100010110011111012112111111111122212211122222221211122212221212122211111222121122221112211111111111111", "positions_angstrom": [[6.4, 6.494, 15.811], [8.084, 5.656, 6.771], [2.458, 1.23, 7.968], [0.621, 1.556, 12.507], [4.152, 6.088, 10.076], [4.621, 7.228, 5.676], [2.396, 2.871, 10.048], [8.967, 0.831, 7.356], [2.265, 1.875, 12.474], [6.009, 8.523, 10.992], [2.836, 3.175, 11.567], [7.81, 8.662, 6.973], [7.625, 8.585, 8.606], [8.24, 6.323, 10.919], [3.155, 6.223, 11.354], [6.781, 9.314, 9.785], [8.011, 5.58, 8.4], [2.859, 3.557, 5.938], [8.404, 7.239, 6.444], [7.53, 5.246, 11.923], [5.014, 1.647, 7.414], [6.062, 8.167, 13.708], [8.649, 4.136, 12.394], [6.356, 9.006, 6.341], [0.539, 3.223, 8.136], [4.599, 8.04, 8.14], [5.989, 2.799, 11.382], [9.571, 4.328, 9.961], [4.244, 9.678, 12.642], [5.016, 5.669, 6.09], [3.93, 6.607, 8.566], [6.629, 1.636, 18.342], [1.22, 7.461, 9.376], [2.694, 4.75, 11.934], [9.648, 1.973, 6.407], [4.716, 5.544, 7.668], [0.111, 0.448, 11.338], [10.43, 6.488, 9.124], [6.643, 5.344, 6.006], [5.637, 10.237, 8.93], [2.336, 6.854, 8.324], [2.965, 3.714, 7.55], [6.07, 1.26, 8.561], [4.398, 2.854, 11.765], [5.074, 8.368, 12.398], [10.417, 3.417, 6.617], [4.815, 8.59, 6.61], [7.038, 7.017, 14.396], [9.85, 0.458, 8.65], [10.453, 1.294, 13.901], [5.235, 0.634, 16.476], [0.328, 3.037, 11.869], [1.841, 7.037, 10.9], [3.967, 4.629, 5.344], [7.546, 1.38, 7.914], [0.984, 8.976, 9.215], [6.682, 0.404, 17.25], [3.644, 0.997, 6.825], [3.87, 9.921, 6.395], [9.304, 4.615, 6.386], [6.648, 2.053, 12.63], [1.226, 3.705, 5.635], [9.073, 5.801, 9.581], [9.429, 3.363, 11.186], [8.76, 9.914, 6.568], [3.258, 1.998, 5.579], [9.389, 0.553, 10.211], [4.095, 7.039, 12.406], [5.977, 2.127, 9.901], [6.444, 4.352, 11.137], [8.481, 7.61, 14.63], [2.073, 2.758, 8.502], [8.401, 4.391, 17.296], [3.234, 9.101, 22.835], [6.572, 5.138, 17.287], [6.735, 6.66, 18.811], [1.482, 7.987, 23.12], [6.674, 9.47, 18.085], [6.685, 3.996, 19.578], [3.101, 7.44, 18.623], [10.375, 9.39, 19.849], [1.116, 9.148, 16.89], [4.926, 2.564, 21.061], [2.713, 5.042, 19.924], [3.298, 1.079, 20.439], [4.394, 4.048, 19.758], [4.629, 4.593, 17.836], [10.233, 0.074, 24.223], [8.481, 4.172, 24.649], [4.98, 4.171, 24.656], [2.71, 10.142, 19.353], [8.484, 1.366, 24.598], [1.484, 9.426, 24.647], [5.08, 8.027, 20.969], [0.49, 3.92, 18.358], [8.186, 7.795, 20.916], [10.232, 9.102, 22.834], [8.481, 9.424, 24.649], [4.982, 6.614, 24.599], [3.234, 5.321, 24.225], [10.229, 1.324, 22.638], [3.234, 0.071, 24.226], [1.479, 6.616, 24.592], [5.34, 0.178, 20.392], [1.478, 1.367, 24.596], [10.012, 0.8, 20.481], [10.08, 7.122, 20.44], [8.589, 2.561, 20.98], [6.732, 0.072, 24.225], [3.235, 3.852, 22.834], [8.481, 2.736, 23.123], [0.16, 7.032, 18.598], [6.728, 3.853, 22.836], [3.234, 1.325, 22.643], [4.983, 9.422, 24.652], [9.26, 3.671, 18.976], [6.727, 6.575, 22.643], [7.878, 0.424, 16.185], [6.73, 9.103, 22.833], [1.412, 1.74, 20.847], [10.232, 6.574, 22.639], [8.481, 7.987, 23.123], [6.731, 5.321, 24.227], [3.402, 6.825, 20.5], [6.132, 3.517, 16.063], [1.514, 8.728, 18.689], [5.028, 5.514, 20.931], [6.566, 9.139, 20.08], [1.485, 4.174, 24.649], [3.234, 6.575, 22.642], [4.986, 1.365, 24.601], [3.649, 2.299, 18.843], [8.484, 6.613, 24.593], [4.639, 2.559, 17.007], [7.013, 5.84, 20.562], [10.233, 3.85, 22.834], [4.982, 7.985, 23.124], [1.484, 2.736, 23.122], [10.233, 5.322, 24.222], [7.955, 0.056, 20.508], [6.771, 1.763, 20.375], [8.765, 2.015, 10.622], [4.981, 2.734, 23.126], [6.731, 1.327, 22.641], [1.005, 1.409, 16.728], [4.286, 8.483, 16.27], [8.255, 2.769, 14.852], [6.96, 5.8, 13.305], [1.997, 5.325, 17.328], [9.042, 5.347, 20.296], [1.536, 7.638, 20.981], [2.946, 10.223, 10.275], [8.346, 9.955, 13.268], [9.081, 8.536, 16.855], [3.218, 2.743, 15.812], [9.625, 1.664, 18.802], [8.049, 10.124, 10.503], [4.481, 1.248, 13.919]]}, "structure_after_r2SCAN": {"cell_angstrom": [10.5, 10.5, 30.0], "elements": "O Si O Si O O O Si O O Si Si O O Si Si O Si O Si O O O O O O Si O O Si Si O Si O O O O O O O O O Si O Si Si Si Si O O O O O O O O Si Si O O O O Si Si O O Si O O O O Si O O Hf O Hf O O O O O O O Hf Hf O Hf O O O O O O O O O O O Hf O Hf O O O Hf Hf O Hf O Hf O O O O Hf O O O O O Hf Hf Hf O Hf O Hf O O O O O Hf Hf O Hf Hf Hf O Hf O Hf O Rb Rb Ba O Ba O O Rb Rb Ba O O O Ba", "tags": "10011010111001110001011000111001110010000001100101111000100010110011111012112111111111122212211122222221211122212221212122211111222121122221112211111111111111", "positions_angstrom": [[6.435, 6.548, 15.774], [8.084, 5.656, 6.771], [2.458, 1.23, 7.968], [0.633, 1.557, 12.479], [4.142, 6.064, 10.066], [4.621, 7.228, 5.676], [2.405, 2.876, 10.043], [8.967, 0.831, 7.356], [2.275, 1.864, 12.452], [6.01, 8.489, 10.957], [2.838, 3.178, 11.564], [7.81, 8.662, 6.973], [7.625, 8.585, 8.606], [8.26, 6.322, 10.921], [3.161, 6.214, 11.35], [6.781, 9.311, 9.78], [8.011, 5.58, 8.4], [2.859, 3.557, 5.938], [8.404, 7.239, 6.444], [7.542, 5.241, 11.913], [5.014, 1.647, 7.414], [6.109, 8.177, 13.656], [8.664, 4.131, 12.378], [6.356, 9.006, 6.341], [0.539, 3.223, 8.136], [4.599, 8.04, 8.14], [5.989, 2.813, 11.362], [9.569, 4.325, 9.946], [4.238, 9.647, 12.592], [5.016, 5.669, 6.09], [3.93, 6.607, 8.566], [6.69, 1.69, 18.257], [1.221, 7.462, 9.374], [2.682, 4.75, 11.945], [9.648, 1.973, 6.407], [4.716, 5.544, 7.668], [0.12, 0.444, 11.322], [10.43, 6.488, 9.124], [6.643, 5.344, 6.006], [5.637, 10.237, 8.93], [2.336, 6.854, 8.324], [2.965, 3.714, 7.55], [6.07, 1.26, 8.561], [4.401, 2.872, 11.754], [5.093, 8.349, 12.366], [10.417, 3.417, 6.617], [4.815, 8.59, 6.61], [7.078, 7.026, 14.351], [9.85, 0.458, 8.65], [10.459, 1.319, 13.873], [5.267, 0.686, 16.407], [0.344, 3.036, 11.837], [1.852, 7.037, 10.894], [3.967, 4.629, 5.344], [7.546, 1.38, 7.914], [0.984, 8.976, 9.215], [6.718, 0.456, 17.17], [3.644, 0.997, 6.825], [3.87, 9.921, 6.395], [9.304, 4.615, 6.386], [6.657, 2.06, 12.599], [1.226, 3.705, 5.635], [9.076, 5.803, 9.578], [9.437, 3.36, 11.166], [8.76, 9.914, 6.568], [3.258, 1.998, 5.579], [9.389, 0.546, 10.206], [4.122, 7.013, 12.395], [5.972, 2.14, 9.887], [6.454, 4.36, 11.118], [8.537, 7.584, 14.564], [2.073, 2.758, 8.502], [8.44, 4.435, 17.212], [3.263, 9.131, 22.738], [6.607, 5.162, 17.221], [6.768, 6.714, 18.713], [1.51, 8.016, 23.024], [6.705, 9.526, 18.003], [6.71, 4.057, 19.474], [3.124, 7.513, 18.526], [10.396, 9.442, 19.753], [1.131, 9.204, 16.788], [4.95, 2.623, 20.964], [2.744, 5.11, 19.794], [3.322, 1.146, 20.343], [4.418, 4.107, 19.655], [4.65, 4.646, 17.735], [10.261, 0.103, 24.126], [8.51, 4.201, 24.552], [5.009, 4.2, 24.56], [2.719, 10.216, 19.263], [8.512, 1.395, 24.501], [1.513, 9.455, 24.55], [5.119, 8.067, 20.872], [0.53, 4.009, 18.241], [8.207, 7.844, 20.819], [10.26, 9.131, 22.737], [8.51, 9.453, 24.552], [5.01, 6.644, 24.503], [3.262, 5.351, 24.128], [10.258, 1.354, 22.542], [3.263, 0.1, 24.129], [1.508, 6.645, 24.495], [5.366, 0.234, 20.29], [1.507, 1.396, 24.499], [10.04, 0.857, 20.389], [10.113, 7.195, 20.342], [8.626, 2.61, 20.88], [6.761, 0.101, 24.129], [3.263, 3.881, 22.738], [8.509, 2.765, 23.026], [0.193, 7.097, 18.503], [6.757, 3.882, 22.739], [3.262, 1.354, 22.546], [5.011, 9.452, 24.556], [9.318, 3.738, 18.89], [6.755, 6.605, 22.547], [7.913, 0.454, 16.103], [6.758, 9.132, 22.736], [1.445, 1.826, 20.779], [10.26, 6.603, 22.542], [8.509, 8.016, 23.026], [6.759, 5.35, 24.13], [3.428, 6.878, 20.401], [6.164, 3.561, 15.984], [1.538, 8.798, 18.583], [5.05, 5.574, 20.819], [6.593, 9.2, 20.0], [1.514, 4.203, 24.552], [3.262, 6.604, 22.545], [5.014, 1.395, 24.505], [3.676, 2.356, 18.747], [8.512, 6.642, 24.496], [4.65, 2.616, 16.91], [7.038, 5.902, 20.467], [10.262, 3.879, 22.737], [5.011, 8.014, 23.027], [1.512, 2.765, 23.025], [10.262, 5.351, 24.125], [7.99, 0.113, 20.406], [6.798, 1.822, 20.282], [8.774, 2.009, 10.614], [5.01, 2.764, 23.029], [6.759, 1.356, 22.545], [1.001, 1.48, 16.614], [4.358, 8.53, 16.247], [8.292, 2.808, 14.82], [6.965, 5.786, 13.293], [2.034, 5.434, 17.196], [9.068, 5.411, 20.19], [1.569, 7.691, 20.883], [2.944, 10.212, 10.264], [8.442, 9.939, 13.257], [9.075, 8.55, 16.806], [3.248, 2.762, 15.7], [9.695, 1.727, 18.715], [8.045, 10.123, 10.501], [4.516, 1.218, 13.862]]}, "run_times": ["melt and quench of 2 cells with the learned potential PET-MAD, 64 runs (158 atoms): 2,030 to 7,822 s each on 4 vCPUs (AMD EPYC, Intel Xeon).", "r²SCAN relaxation, 126 runs (158 atoms): 132 to 1,208 s each on 16 vCPUs (AMD EPYC, Intel Xeon).", "HSE06 single point, 4 runs (158 atoms): 403 to 913 s each on 16 vCPUs (AMD EPYC, Intel Xeon)."]}